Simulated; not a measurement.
{"formula": "SrCa2BiN", "space_group": "P4/mmm", "property": "point defect", "of": {"defect": "C on N's site"}, "method": {"name": "r²SCAN+rVV10 supercell at one k-point, searched from several starting structures in PBEsol, relaxed in VASP, given its energies by single points in our DFT code, corrected for its size, and set against HSE06's band edges", "program": "VASP 6.6.1 for the supercells' structures, with our DFT code for their energies, our DFT code for the band edges and the permittivity, and pydefect 0.10.1 for the correction", "known_error": "Twenty-four acceptors' levels were 0.26 eV from measured ones on average, and mostly too deep; formation energies were 0.5 eV off for Schottky and Frenkel pairs, nearly all in halides, and a like calculation of neutral oxygen vacancies was 0.8 eV off. All those tests but the oxygen vacancies' had VASP's energies for the supercells, and not our DFT code's. The cells weren't relaxed again in our DFT code, which would usually change the energies only slightly."}, "notes": ["Charges from +1 to −1 were calculated, in a supercell of 50 atoms whose images lie 11.1 Å apart. There, at one mean-value k-point, away from Γ, VASP relaxed nine defect structures with PBEsol, and then, with r²SCAN+rVV10, the best at each charge that the defect held. A relaxation stops, often at its first step in the second functional, once it is predicted to gain under 4 meV more in the first or 8 meV in the second, and that gain is counted. One that runs out of steps may have up to 50 meV left. The size correction (after Kumagai and Oba) uses a static permittivity of 24 to 31 by axis, from our DFT code's perturbation theory with r²SCAN. That functional gives this crystal a direct gap of only 0.51 eV, so the permittivity is a rough one, from a coarse k-mesh that avoids the points of high symmetry.", "N₂ is taken as no richer than at 1000 K and 1 bar, and all else is at 0 K.", "The remaining notes are on the crystal's structure and ground state.", "The ground state's two gaps alone don't show whether spin–orbit coupling has inverted the bands.", "Without spin–orbit coupling, the gap in r²SCAN+rVV10 of a compound of Pb, Bi or Po can be far wider than the real one, as it is in PbTe and Bi₂Te₃.", "With spin–orbit coupling a gap in r²SCAN+rVV10 is usually too narrow, unless the bands are inverted, so it needn't be nearer the real one than the gap without."], "caution": "Some of these results are doubtful; see the notes after them.", "structure": {"cell": {"a": 4.905, "c": 5.155}, "sites": [["Sr", "1a", 0, 0, 0], ["Ca", "2e", 0, 0.5, 0.5], ["Bi", "1c", 0.5, 0.5, 0], ["N", "1b", 0, 0, 0.5]], "relaxed_in": "r²SCAN+rVV10", "starting_structure": "a calculated one from the Alexandria database"}, "values": {"host_band_gap_eV": 0.83, "stable_charges": null, "transition_levels": [{"charges": "0/-1", "above_valence_band_eV": 0.82, "below_conduction_band_eV": 0.01}], "formation_energy_with_fermi_level_at_valence_band_top_eV": {"+1": null, "0": 1.39, "-1": 2.22}, "formation_energy_with_fermi_level_in_mid_gap_eV": null, "growth_for_these_energies": {"favours_the_defect": "most", "chemical_potentials_from_elements_at_0_K_eV": {"C": -0.32, "N": -2.63}, "in_equilibrium_with": ["the phases into which the crystal would decompose, in its place", "elemental Sr", "solid Sr₃BiN from the Materials Project", "solid Sr₅Bi₃ from the Materials Project", "solid Sr₂C₃ from our own calculations"]}, "unpaired_electrons": {"0": 1, "-1": 0}}, "ground_state": {"method": "r²SCAN+rVV10", "program": "our DFT code", "energy_above_hull_meV_per_atom": 20, "magnetic_order": "none"}, "notes_on_the_results": {"notes": ["Aligned by the mean electrostatic potential, HSE06's valence-band top lies 0.32 eV below r²SCAN+rVV10's, and its conduction-band bottom 0.06 eV above r²SCAN+rVV10's, whose gap is 0.45 eV with the supercell's settings. These values leave out spin–orbit coupling, which narrows the ground state's gap by 0.30 eV. Unless it is said below, a deep level stays put while those edges move, so its depth changes by that edge's shift.", "The formation energies and levels are from single points in our DFT code with r²SCAN+rVV10, at the same k-point, on the structures that VASP relaxed: the perfect cell's and the defect's at charges of +1, 0 and −1, and also as the trapped hole distorts it. The elements' energies are our DFT code's too, as the chemical potentials are. The structures, the spins and the orbitals that decide which states count are VASP's. So are r²SCAN's own gap and band edges above.", "It isn't known whether the defect can turn positive.", "At a charge of −1, it has 4 Ca at 2.46 Å and 2 Sr at 2.59 Å, where N had 4 Ca at 2.45 Å and 2 Sr at 2.58 Å. At a charge of 0, with one unpaired electron and 66% of the atoms' spin on one C, it has 4 Ca at 2.53 Å and 2 Sr at 2.57 Å, where N had 4 Ca at 2.45 Å and 2 Sr at 2.58 Å.", "These energies put the crystal 20 meV per atom above its competing phases of other formulas, which is within the functional's error, so it is taken as level with them, which narrows the chemical potentials' range or fixes them.", "At a charge of +1 at least one starting structure didn't settle, or rearranged the whole cell, and is left out.", "The level (0/−1) lies inside r²SCAN's own conduction band, and would leave the gap if it moved with that edge to HSE06's. The level (0/−1) lies so near the conduction-band bottom that the charge −1 may not be stable. Only the nearest neighbours are listed, so longer bonds may be left out.", "With two or more holes, this defect may have a lower structure than the search found, since the atoms around it can then bond or move in more ways than were tried. So the values that this is likeliest to change aren't given, and the others are for the structures that were found."]}, "run_times": {"this_property": ["Our DFT code, r²SCAN single point, 2 runs (5 atoms): 6 s (5×5×5 k-mesh) and 8 s (320 k-points) on 4 vCPUs (AMD EPYC).", "Our DFT code, r²SCAN single point with band energies, 2 runs (5 atoms, 192 k-points): 6 s (bands at 3 k-points) and 10 s (bands at 113 k-points) on 4 vCPUs (AMD EPYC).", "Our DFT code, HSE06 single point (5 atoms, 128 k-points): 16 s on 16 vCPUs (Intel Xeon).", "Our DFT code, r²SCAN single point with band energies (5 atoms, 216 k-points, bands at 4 k-points): 5 s on 4 vCPUs (Intel Xeon).", "Our DFT code, r²SCAN DFPT permittivity and Born charges with their ground state (5 atoms, 5×5×5 k-mesh): 3.0 min on 4 vCPUs (Intel Xeon).", "Our DFT code, r²SCAN DFPT Γ-point phonons with their ground state (5 atoms, 5×5×5 k-mesh): 9.0 min on 4 vCPUs (Intel Xeon).", "pydefect, finite-size charge corrections, 16 runs: 2 to 4 s each on 4 vCPUs, summing to 42 s.", "Our DFT code, r²SCAN+rVV10 single point, 5 runs (50 atoms, 1 k-point): from 8 s to 2.2 min (spin-polarised, charged cell) on 4 vCPUs (Intel Xeon), summing to 6.0 min.", "Our DFT code, r²SCAN+rVV10 single point with band energies, 2 runs (5 atoms, 216 k-points): 5 s (bands at 4 k-points) and 12 s (bands at 20 k-points) on 4 vCPUs (Intel Xeon).", "Its runs, timed or not, include those on the perfect crystal, and any on an element, but not those behind its hull of competing phases."]}}